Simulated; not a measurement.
{"formula": "Mn3GeO6", "space_group": "R3", "property": "relaxed structure and formation energy", "method": {"name": "r²SCAN+U (U = 1.7 eV on Mn)", "program": "dft", "known_error": "On oxides and halides with a U in our tests, it missed measured formation enthalpies by 0.03 eV per atom and volumes by 1% on average. Its competing phases and elements may have used any of our builds. Put on one zero, their energies agreed within 0.13 meV per atom in nine of ten, but about one magnetic run in fifty ended in another state."}, "notes": ["A learned potential took the relaxation's first steps, and DFT finished it. No distortion of lower symmetry was looked for, except any that an order of spins or orbitals brings, so the crystal may be unstable against one.", "The hull is built from a list of measured and predicted phases of these elements, in the same method. Most of those were relaxed by a learned potential and then loosely by DFT, which in a few left the potential's cell as it was.", "The energies of the metals with a U, and of O₂, F₂ and Cl₂, each have a shift that is fitted to measured formation enthalpies.", "A label such as Mn1 counts that element's sites, in the structure's order.", "The formation energy is relative to Mn's fitted energy, diamond Ge and O₂'s fitted energy.", "Our list of phases has no other structure of this formula, so none was compared.", "In our tests on oxides, the gap in r²SCAN with a U missed measured ones by 0.5 eV on average, and was about as often too wide as too narrow.", "r²SCAN+U can choose the wrong magnetic order, or give one to a crystal that really has none."], "structure": {"cell": {"a": 5.023, "c": 14.259}, "sites": [["Mn", "3a", 0, 0, 0], ["Mn", "3a", 0, 0, 0.2052], ["Mn", "3a", 0, 0, 0.4805], ["Ge", "3a", 0, 0, 0.6836], ["O", "9b", 0.0159, 0.6316, 0.2657], ["O", "9b", 0.0429, 0.3437, 0.7487]], "relaxed_in": "r²SCAN+U (U = 1.7 eV on Mn)", "before_relaxation": {"source": "a calculated one from the Alexandria database", "space_group": "R3", "cell": {"a": 5.125, "c": 14.36}, "sites": [["Mn", "3a", 0, 0, 0], ["Mn", "3a", 0, 0, 0.207], ["Mn", "3a", 0, 0, 0.4821], ["Ge", "3a", 0, 0, 0.6859], ["O", "9b", 0.0212, 0.6355, 0.2655], ["O", "9b", 0.0415, 0.3433, 0.7506]]}}, "values": {"formation_energy_eV_per_atom": -1.992, "energy_above_hull_meV_per_atom": 25, "band_gap_eV": 1.21, "gap_is_direct": false, "least_direct_gap_eV": 1.31, "density_g_per_cm3": 5.33, "volume_Å3_per_atom": 10.39, "magnetic_order": "ferrimagnetic", "kind_of_order_is_decided_in_this_method": true, "net_moment_μB_per_formula_unit": 3.0, "dimensions_of_bonding": 3, "is_polar": true, "nearest_neighbours_Å": {"Ge–O": 1.88, "Mn–O": 1.9}, "neighbours": {"Mn1": "6 O (3 at 1.90 and 3 at 1.94 Å) [MnO₆ octahedron, angles 81 to 97°]", "Mn2": "6 O (3 at 2.08 and 3 at 2.34 Å) [MnO₆ octahedron, uneven bonds, angles 70 to 104°]", "Mn3": "6 O (3 at 2.08 and 3 at 2.27 Å) [MnO₆ octahedron, angles 71 to 102°]", "Ge": "6 O (3 at 1.88 and 3 at 1.94 Å) [GeO₆ octahedron, angles 81 to 98°]", "O1": "3 Mn (1 at 1.90, 1 at 2.08 and 1 at 2.27 Å) and 1 Ge at 1.94 Å", "O2": "1 Ge at 1.88 Å and 3 Mn (1 at 1.94, 1 at 2.08 and 1 at 2.34 Å)"}, "shortest_distances_of_other_pairs_Å": {"Mn–Ge": 2.9, "Mn–Mn": 2.93}, "lowest_mixture_of_other_formulas": [{"formula": "Mn3O4", "space_group": "I4_1/amd", "share_of_atoms": 0.7, "formation_energy_eV_per_atom": -2.061}, {"formula": "GeO2", "space_group": "P4_2/mnm", "share_of_atoms": 0.3, "formation_energy_eV_per_atom": -1.917, "structure_is_from": "the Materials Project"}], "energy_above_that_mixture_meV_per_atom": 25}, "notes_on_the_results": {"notes": ["Through its 6 O, Mn1 shares a face with 1 Mn, edges with 3 Ge, and corners with 9 Mn (Mn–O–Mn 119 to 141°). Through its 6 O, Mn2 shares a face with 1 Mn, edges with 3 Mn, and corners with 3 Mn (Mn–O–Mn 119°) and 6 Ge. Through its 6 O, Mn3 shares a face with 1 Ge, edges with 3 Mn, and corners with 6 Mn (Mn–O–Mn 126 to 141°) and 3 Ge. Through its 6 O, Ge shares a face with 1 Mn, edges with 3 Mn, and corners with 9 Mn.", "The relaxed crystal is itself among the listed phases, one from Alexandria.", "Occupations of the d shells' natural orbitals, out of 1 for each spin, with U = 1.7 eV on Mn: Mn1, majority 0.99 × 3, 0.53 × 2 and minority 0.30 × 2, 0.12 × 2, 0.09; Mn2, majority 0.99 × 3, 0.98 × 2 and minority 0.09 × 2, 0.04, 0.03 × 2; Mn3, majority 0.99 × 3, 0.97 × 2 and minority 0.09 × 2, 0.04, 0.03 × 2.", "The band gap is indirect, from the zone-boundary point k = (0.5, 0, 0.5) to a point near k = (0.47, −0.28, 0.88). Both edges of the gap belong to the majority spin. The least direct gap within one spin lies at a point near k = (0.52, −0.06, 0.54). Here k is in the reciprocal axes of the conventional cell."]}, "run_times": {"relaxation_and_ground_state": ["The learned potential PET-OMat, first guess at the structure, which DFT may not use (10 atoms): 9 s on 4 vCPUs (AMD EPYC).", "r²SCAN+U single point, 11 runs (spin-polarised): from 9 s (10 atoms, 98 k-points, light settings) to 14 s (20 atoms, 49 k-points, light settings) on 4 vCPUs, summing to 2.1 min.", "r²SCAN+U single point, 10 runs (spin-polarised): from 9 s (20 atoms, 54 k-points, light settings) to 18 s (20 atoms, 64 k-points, light settings) on 16 vCPUs (AMD EPYC), summing to 2.1 min.", "r²SCAN+U relaxation (10 atoms, 98 k-points, spin-polarised, 6 steps): 19 s on 4 vCPUs (Intel Xeon 6975P-C).", "r²SCAN+U relaxation, 5 runs (spin-polarised): from 10 s (10 atoms, 98 k-points, 7 steps) to 22 s (20 atoms, 48 k-points, 6 steps) on 16 vCPUs (AMD EPYC), summing to 65 s.", "r²SCAN+U single point with band energies, 3 runs (10 atoms, 432 k-points, spin-polarised): from 11 s (bands at 45 k-points) to 15 s (bands at 93 k-points) on 16 vCPUs (AMD EPYC), summing to 39 s.", "Together these used 71 vCPU-minutes."]}}